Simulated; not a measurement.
{"formula": "Gd0.125Y0.875VO4", "space_group": "I4_1/amd", "property": "random alloy", "of": {"alloy": "Gd1-xYxVO4", "x": 0.875}, "method": {"name": "r²SCAN on a special quasirandom cell of 96 atoms, at 0 K and without the entropy of mixing; the gap is HSE06's without spin–orbit coupling, from that cell's highest filled level to its lowest empty one", "program": "The DFT code, and icet 4.0 for the arrangement"}, "notes": ["The gap is that of one small arrangement, whose outermost levels may lie on a few atoms, so it can differ in a larger cell.", "In our tests two codes' mixing energies differed by up to 1.3 meV per atom, which here would be 0.07 eV in the interaction parameter.", "r²SCAN can choose the wrong magnetic order for an end member, or give one to a crystal that really has none.", "The cell holds only 2 Gd atoms, so it is a rough stand-in for a random alloy.", "The distances are means over each shared site's 8 nearest atoms.", "The formation energy is relative to ferromagnetic hcp Gd, hcp Y (ferromagnetic in r²SCAN, unlike the real metal; the moments lower that metal by about 40 meV per Y atom), bcc V and O₂ molecules."], "values": {"band_gap_eV": 4.5, "mixing_energy_meV_per_atom": 0.3, "interaction_parameter_eV_per_shared_site": 0.016, "formation_energy_eV_per_atom": -3.288, "net_spin_moment_μB_per_atom": 0.0, "mean_sizes_of_spin_moments_in_atomic_spheres_μB": {"Gd": 6.87}, "density_g_per_cm3": 4.4, "volume_Å3_per_atom": 13.36, "volume_above_vegards_law_percent": 0.0, "mean_nearest_neighbour_distances_Å": {"Gd–O": 2.39, "Y–O": 2.37}}, "structure": {"origin_choice": 2, "cell": {"a": 7.14, "c": 6.292}, "sites": [[{"Gd": 0.125, "Y": 0.875}, "4a", 0, 0.75, 0.125], ["V", "4b", 0, 0.25, 0.375], ["O", "16h", 0, 0.0662, 0.2016]], "relaxed_in": "r²SCAN", "starting_structure": "one between the relaxed GdVO4 and YVO4, both begun in the structure of GdVO4, which is a measured one from the Crystallography Open Database"}, "ground_state": {"method": "r²SCAN", "program": "dft", "energy_above_hull_meV_per_atom": 0}, "notes_on_the_results": {"notes": ["The cell's spins were started in the antiferromagnetic order that was found for GdVO4. No other start was tried, so a lower state may exist, and a real alloy's spins may be disordered. The mixing energy is taken from each end member's own lowest state, which for YVO4 has no moments.", "The search for the arrangement kept half of the Y atoms on the sites of each direction of spin, as a random alloy has them on average.", "The structure is the supercell's average, in GdVO4's symmetry, and the atoms lie up to 0.03 Å from its sites. A learned potential took the relaxation's first steps, and DFT finished it."], "on_the_method": {"known_error": "In our tests on 35 oxides of early transition metals to which it gave over 4 eV, HSE06's gap was always wider than the measured one, mostly an edge of absorption, by 1.0 eV on average."}}, "run_times": {"this_property": ["r²SCAN single point, 10 runs (spin-polarised): from 5 s (12 atoms, 4×4×4 k-mesh) to 24 s (12 atoms, 6×6×6 k-mesh) on 4 vCPUs, summing to 2.2 min.", "r²SCAN single point (96 atoms, 36 k-points, spin-polarised): 10 min on 16 vCPUs (Intel Xeon).", "r²SCAN relaxation, 2 runs (12 atoms, spin-polarised, 6 steps): 19 s (4×4×4 k-mesh) and 19 s (32 k-points) on 4 vCPUs (Intel Xeon).", "r²SCAN relaxation (96 atoms, 8 k-points, spin-polarised, 5 steps): 8.9 min on 16 vCPUs (Intel Xeon).", "r²SCAN single point with band energies, 3 runs (spin-polarised): from 14 s (12 atoms, 6×6×6 k-mesh, bands at 60 k-points) to 29 min (96 atoms, 36 k-points, bands at 36 k-points) on 16 vCPUs, summing to 46 min.", "r²SCAN single point with band energies (12 atoms, 6×6×6 k-mesh, bands at 4 k-points, spin-polarised): 25 s on 4 vCPUs (Intel Xeon 6975P-C).", "The learned potential PET-OMat, first guess at the structure, which DFT may not use (12 atoms): 8 s on 4 vCPUs (AMD EPYC).", "r²SCAN single point, 2 runs (12 atoms): 10 s (256 k-points) and 11 s (4×4×4 k-mesh, spin-polarised) on 4 vCPUs (Intel Xeon).", "r²SCAN relaxation (12 atoms, 4×4×4 k-mesh, 6 steps): 11 s on 4 vCPUs (Intel Xeon).", "r²SCAN single point with band energies, 3 runs (12 atoms, 4×4×4 k-mesh): from 8 s (bands at 9 k-points) to 14 s (bands at 60 k-points) on 4 vCPUs (Intel Xeon), summing to 30 s.", "The learned potential PET-OMat, relaxations of the shaken end members, with the choice of their supercell (96 atoms): 37 s on 4 vCPUs (AMD EPYC).", "icet and the learned potential PET-OMat, search for a special quasirandom structure, and its relaxation to start DFT from, 2 runs (96 atoms): 29 to 32 s each on 4 vCPUs (AMD EPYC).", "HSE06 single point with band energies (96 atoms, 8 k-points, bands at 1 k-point, spin-polarised): 10 min on 32 vCPUs (Intel Xeon).", "Together these used 23 vCPU-hours.", "Its runs, timed or not, include those on its pure end members."]}}